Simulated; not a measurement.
{"formula": "MgZrSb2", "space_group": "Imm2", "property": "electric field gradients and quadrupole couplings", "method": {"name": "r²SCAN+rVV10", "program": "dft", "known_error": "In our tests on 74 crystals, 83 quadrupole couplings of various elements lay typically 10% from the measured ones, and within 25% four times in five, though small ones can be far off."}, "notes": ["The gradients are for atoms at rest. Vzz is the tensor's principal value of largest size. A coupling is the size of eQVzz/h, for the isotope's tabulated quadrupole moment Q (Stone, IAEA, INDC(NDS)-0833, 2021). A site's number counts its element's sites in the structure's order.", "Spin–orbit coupling is left out, which can move the gradients at and beside Sb. In our tests it moved some heavy elements' by next to nothing, and Bi's in Bi₂Se₃ by over half."], "caution": "Some of these results are doubtful; see the notes after them.", "structure": {"cell": {"a": 4.081, "b": 13.472, "c": 7.484}, "sites": [["Mg", "4d", 0, 0.1213, 0], ["Zr", "4d", 0, 0.3717, 0.0147], ["Sb", "2a", 0, 0, 0.3461], ["Sb", "2b", 0, 0.5, 0.3281], ["Sb", "4d", 0, 0.2544, 0.6805]], "relaxed_in": "r²SCAN+rVV10", "starting_structure": "a calculated one from the Alexandria database"}, "values": {"sites": {"Mg": {"Vzz_1e21_V_per_m2": -0.94, "asymmetry": 0.73, "isotope": "25Mg", "quadrupole_coupling_size_MHz": 4.51, "highest_NQR_line_MHz": 1.25}, "Zr": {"Vzz_1e21_V_per_m2": -5.13, "asymmetry": 0.45, "isotope": "91Zr", "quadrupole_coupling_size_MHz": 21.8, "highest_NQR_line_MHz": 6.32}, "Sb1": {"Vzz_1e21_V_per_m2": 4.69, "asymmetry": 0.36, "Vzz_axis": "along a", "isotope": "121Sb", "quadrupole_coupling_size_MHz": 61.5, "highest_NQR_line_MHz": 18.0}, "Sb2": {"Vzz_1e21_V_per_m2": 3.92, "asymmetry": 0.35, "Vzz_axis": "along a", "isotope": "121Sb", "quadrupole_coupling_size_MHz": 51.5, "highest_NQR_line_MHz": 15.1}, "Sb3": {"Vzz_1e21_V_per_m2": -8.59, "asymmetry": 0.58, "Vzz_axis": "towards a neighbouring Zr", "isotope": "121Sb", "quadrupole_coupling_size_MHz": 113, "highest_NQR_line_MHz": 32.0}}}, "ground_state": {"method": "r²SCAN+rVV10", "program": "dft", "energy_above_hull_meV_per_atom": 62, "magnetic_order": "none"}, "notes_on_the_results": {"notes": ["By Löwdin's projections, Sb1's p orbital along the axis of Vzz holds 1.24 electrons, and the two across it 1.38 each on average; Sb2's p orbital along the axis of Vzz holds 1.46 electrons, and the two across it 1.43 each on average; Sb3's p orbital along the axis of Vzz holds 1.37 electrons, and the two across it 1.38 each on average. These counts move charge from anions to cations, so they compare only between sites with like neighbours, and to about 0.03 electron. In our tests an imbalance of under 0.2 electron followed the gradient poorly.", "At Mg and Zr, a coarser mesh of k-points may change the gradient by up to a quarter, or by 0.04 × 10²¹ V/m² where it is small."]}, "run_times": {"this_property": ["r²SCAN+rVV10 single point with electric field gradients, 2 runs (8 atoms): 15 s (1,024 k-points) and 45 s (1,920 k-points) on 16 vCPUs.", "r²SCAN+rVV10 single point (8 atoms, 480 k-points): 11 s on 16 vCPUs (AMD EPYC).", "Together these used 19 vCPU-minutes."]}}